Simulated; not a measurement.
{"formula": "C22H24Er2O16", "space_group": "P-1", "property": "band gap", "method": {"name": "HSE06, without phonons or spin–orbit coupling", "program": "our DFT code"}, "notes": ["Real 4f levels can lie within the gap, and absorb light below it.", "Coordinates of k are in the reciprocal axes of the conventional cell.", "The remaining notes are on the crystal's structure and ground state.", "Er is calculated as trivalent, with its 4f electrons held in the core, so their moment and levels are left out. Its PAW file is pslibrary's, regenerated with an added f projector that was set by agreement with VASP."], "values": {"band_gap_eV": 4.52, "gap_type": "indirect", "valence_top_at": "zone-boundary point k = (0, 0, 0.5)", "conduction_bottom_at": "zone-boundary point k = (0.5, 0, −0.5)", "least_direct_gap_eV": 4.59, "least_direct_gap_at": "Γ"}, "structure": {"cell": {"a": 6.632, "b": 9.899, "c": 10.322, "alpha": 93.65, "beta": 106.59, "gamma": 108.64}, "sites": [["Er", "2i", 0.2375, 0.4171, 0.0777], ["H", "2i", 0.0334, 0.6549, 0.6927], ["H", "2i", 0.1245, 0.6046, 0.4219], ["H", "2i", 0.0851, 0.871, 0.3287], ["H", "2i", 0.1058, 0.8623, 0.9659], ["H", "2i", 0.1418, 0.4109, 0.5638], ["H", "2i", 0.2388, 0.7673, 0.0553], ["H", "2i", 0.1982, 0.8396, 0.5718], ["H", "2i", 0.3045, 0.6645, 0.6865], ["H", "2i", 0.1322, 0.1419, 0.8901], ["H", "2i", 0.3588, 0.261, 0.8876], ["H", "2i", 0.4083, 0.0531, 0.7557], ["H", "2i", 0.4125, 0.3302, 0.4523], ["C", "2i", 0.0292, 0.4706, 0.567], ["C", "2i", 0.1441, 0.5934, 0.6921], ["C", "2i", 0.1706, 0.128, 0.2313], ["C", "2i", 0.1895, 0.5381, 0.8257], ["C", "2i", 0.1819, 0.9644, 0.4094], ["C", "2i", 0.2432, 0.1028, 0.3756], ["C", "2i", 0.2445, 0.9469, 0.5457], ["C", "2i", 0.3636, 0.0669, 0.6491], ["C", "2i", 0.3658, 0.2227, 0.4786], ["C", "2i", 0.4241, 0.2054, 0.6156], ["C", "2i", 0.4537, 0.6638, 0.2775], ["O", "2i", 0.0073, 0.0325, 0.1422], ["O", "2i", 0.0326, 0.4898, 0.8772], ["O", "2i", 0.1133, 0.7659, 0.9771], ["O", "2i", 0.2199, 0.2467, 0.9098], ["O", "2i", 0.2762, 0.2504, 0.2084], ["O", "2i", 0.3811, 0.5354, 0.8892], ["O", "2i", 0.404, 0.6773, 0.1501], ["O", "2i", 0.4021, 0.5401, 0.3089]], "relaxed_in": "r²SCAN+rVV10", "starting_structure": "a measured one from the Crystallography Open Database"}, "ground_state": {"method": "r²SCAN+rVV10", "program": "our DFT code", "energy_above_hull_meV_per_atom": 113, "band_gap_eV": 3.72, "magnetic_order_without_4f_moments": "none"}, "notes_on_the_results": {"on_the_method": {"known_error": "In our tests on crystals other than halides to which it gave 4 to 6 eV, HSE06 missed 14 measured band gaps by 0.4 eV on average, nearly always too narrow, and 28 edges of absorption by as much, either way."}}, "run_times": {"this_property": ["Our DFT code, HSE06 single point with band energies (64 atoms, 12 k-points, bands at 8 k-points): 4.8 min on 32 vCPUs (AMD EPYC)."]}}